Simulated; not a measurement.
{"subject": "A step of wet etching: the Zr–O bond of Zr(OH)₃–OSi(OH)₃, attacked in water by HF with H₃O⁺, with 3 further water molecules", "context": "The cluster is a free molecule that stands for one site of a silicate of Zr, with no lattice to hold it. A metal starts with at most four neighbours here, fewer than it has in many solids, and so may react far more easily than its film. Its levels include its uptake of water, which is taken to be fast, so they aren't like for like with a nonmetal's. It can take up only the case's own few waters, which it shares with any second metal, so it may still have too few. The etchant is met in acidified HF. Clusters and etchants are crossed systematically, so this needn't be a workable etch, and one step's rate isn't a film's etch rate.", "cluster_smiles": "O[Si](O)(O)[O:2][Zr:1]([OH])([OH])[OH]", "etchant_smiles": "[FH:3].[OH3+]", "numbered_atoms": "1 is the centre, 2 leaves it, and 3 or an atom like it attacks. Protons on N, O, S and halogens are free to move, so the names are of the starting forms.", "total_charge": 1, "method": {"search": "A learned potential (OrbMol-v2), with a correction for the solvent that we fitted to DFT, searched at random for the complexes, intermediates and saddles, with protons passing directly or by way of the other molecules. It kept only paths on which the named etchant breaks the named bond, though a water may bind the centre too, and which leave the cluster's other bonds whole. So an attack by another of the molecules, on another bond or on a capping group may be faster. It also left out structures with a further bridge to a metal, which can be much lower. Most of that search ran on a quicker network that we taught to copy the potential, which then refined the lowest. A second search tried more of the waters on each metal, and other ways of sharing them and their protons, at the minima and saddles of the likelier paths, and a third did so again at those that then seemed to decide the barrier. DFT converged those that seemed clearly lower, and ωB97M-V chose among them. B3LYP-D4 binds each of a metal's ligands about 10 kJ/mol more weakly than ωB97M-V. That, and its liking for H₃O⁺, were then allowed for in choosing those forms, the paths and the side wells. All structures are closed shells, so no path by way of radicals, or of the solid's own electrons and holes, was searched.", "structures_and_vibrations": "B3LYP-D4 in PySCF, in a C-PCM continuum of water with SMD's radii (but at least 2 Å for metals), then converged the lowest candidates, followed each saddle downhill to both its ends by relaxations in short steps, and gave the vibrations, by differences of its forces. Its basis is def2-SVP on H to F, and def2-TZVP on heavier atoms without the main groups' f functions, with diffuse functions on N, chalcogens and halogens. Every structure, vibration and energy here is from DFT or beyond. ", "energies": "Final energies are single points by PySCF, in the def2-TZVPD basis with density fitting, in SMD's continuum of water at 25 °C, with SMD18's radii for Br and I and at least 2 Å for each metal. Elements past Kr have def2's scalar-relativistic core potentials, and there is no other relativity, no spin–orbit coupling and no counterpoise correction. The second continuum is C-PCM, with 1.2 times the van der Waals radii (1.32 Å for H, and at least 2.4 Å for metals) and no surface tensions. The values in a vacuum are on the same structures. There most ions with two or more negative charges don't bind their last electrons, which only the basis holds in. CCSD(T) is a composite estimate of its basis limit in a vacuum, with ωB97M-V's solvation energy added: Hartree–Fock in quadruple zeta, MP2's correlation extrapolated from triple and quadruple zeta (both by PySCF), and Psi4's DLPNO-CCSD(T) less its local MP2 in triple zeta, with its normal cut-offs, but for a tight one on pairs and looser ones on triples. The bases are jun-cc-pV(n+d)Z for H, B to F and Al to Cl, cc-pwCVnZ for the d block, and aug-cc-pwCVnZ less its highest diffuse shell for the heavier p block, with core potentials from Cu on. The d block's outer cores and the heavier p block's d shells are correlated, and other cores are frozen. On 14 small reactions of ours, the local approximation was 0.014 eV (0.6% of their mean size) from canonical CCSD(T) on average, and at most 0.04 eV (3%), and bound every complex a little too weakly.", "charges_and_bond_orders": "Charges, Wiberg's bond orders (both in intrinsic atomic orbitals) and frontier levels are ωB97M-V's in SMD. Atoms are numbered by their lines in that point's own structure, and angles are in degrees.", "free_energies": "A free energy adds to each method's energy the zero-point and thermal terms of a rigid rotor and harmonic oscillator, with Grimme's free-rotor entropy for soft modes, at 1 mol/L. Each state is the lowest arrangement that was found for it, with no symmetry number or entropy of conformers, so values are for one bond. Changes of conformer and of hydrogen bonds, the moves of protons away from an intermediate's centre or within the reactants' and products' complexes, and a metal's uptake of water are all taken to be fast.", "barriers_and_rates": "The barrier is the largest rise in free energy along the path, from the separate reactants, their complex, or any intermediate that is reached before that rise's top. B3LYP-D4, with estimated thermal terms, judges which minima off the path are so reached. But where such a minimum seemed deep enough to raise the barrier, and its way in lay within about 30 kJ/mol of that top, ωB97M-V at 25 °C settles it for all methods. Every method's barrier is along the path that is lowest by ωB97M-V, which needn't be its own lowest. Rates are Eyring's, with no tunnelling or recrossing. The continuum is that of pure water at 25 °C at every temperature, which is a rough stand-in for a hot or concentrated bath, and its own entropy is counted in the energy. Bringing molecules together costs a gas's entropy here, so a barrier from the separate reactants probably grows too fast with temperature, by roughly 15 kJ/mol in 100 K, and these rates give no reliable activation energy."}, "known_errors": "These calculations missed their check against measurements, in every method. On 31 measured rates of molecules in water, ωB97M-V's barriers are 13 kJ/mol (17%) off on average, which is over a hundredfold in rate. It orders 49 of 53 clearly different pairs of molecules' rates rightly, but its differences are about as far off as the measured ones are large. Against 19 etch rates of Si, Ge and their compounds, each taken as one site's barrier, it's 27 kJ/mol (30%) off, and orders only 16 of 21 clear pairs rightly, so it doesn't predict selectivities. Its 22 activation energies are 30 kJ/mol (51%) too low on average. No molecule tested an oxidation, fluoride's attack on Si, or any bond of Si or Ge but Si–O, and nothing tested HfO₂, ZrO₂, a low-k film or any III–V compound but AlN. For metals, ωB97M-V's barriers are 15 kJ/mol (29%) too low on average for eight exchanges on dissolved Al and Ga. Against nine etch rates of metals' oxides they are 44 (54%) too low, and order only 8 of 14 clear pairs rightly. In our own tests, three new searches in place of the one, with an earlier and less thorough way of following them up, moved 102 barriers by 4 kJ/mol (6%) on average, 13 of them by over 10, and by at most 26. Converging and vibrating the structures again in a triple-zeta basis on every atom moved 21 smaller cases' barriers by 1.2 kJ/mol (1.4%) on average, and by at most 4. The forces leave out the grid's response. Adding it, on a finer grid, moved 34 structures' free energies by 0.3 kJ/mol on average (0.4% of a typical barrier), and by at most 3.", "separate_reactants": {"about": "The zero of every level is the cluster alone at 1 mol/L, and the etchant together with its waters at 1 mol/L, each in the continuum. That leaves out the coming together of HF and H₃O⁺ from a dilute bath, whose free energy is +21 kJ/mol by ωB97M-V at 1 mol/L, from three waters round each. Its metal has taken up no more water there, so the other levels include any that it then binds.", "cluster": {"centre": "Zr6", "centre's_charge": 1.87, "centre's_neighbours": [{"atoms": "Zr6–O5", "group": "O(Si), which leaves", "length_ang": 1.992, "bond_order": 0.78, "charge": -0.96, "hydrogen_bonds_accepted": 0}, {"atoms": "Zr6–O7", "group": "OH", "length_ang": 1.977, "bond_order": 0.9, "charge": -0.86, "hydrogen_bonds_accepted": 0, "angle_from_the_leaving_atom": 107}, {"atoms": "Zr6–O8", "group": "OH", "length_ang": 1.979, "bond_order": 0.9, "charge": -0.85, "hydrogen_bonds_accepted": 0, "angle_from_the_leaving_atom": 111}, {"atoms": "Zr6–O9", "group": "OH", "length_ang": 1.984, "bond_order": 0.89, "charge": -0.86, "hydrogen_bonds_accepted": 0, "angle_from_the_leaving_atom": 110}], "highest_filled_eV": -11.077, "lowest_empty_eV": 0.472, "imaginary_modes_counted_as_real_per_cm": ["19i"]}, "etchant_with_its_waters": {"molecules": "HF + H₃O⁺ + 3 H₂O", "highest_filled_eV": -12.274, "imaginary_modes_counted_as_real_per_cm": ["30i"]}}, "mechanism": "binding first: the metal takes a new group, beside its waters or in place of one, and the bond breaks afterwards", "lowest_path_found": [{"point": "the reactants' complex", "molecules": "SiZrH₁₂O₉²⁺ + F⁻ + 2 H₂O", "free_energy_at_25_C_kJ_per_mol": {"ωB97M-V": -82.0, "PBE0-D3(BJ)": -65.5, "r²SCAN-D4": -76.3, "LC-ωPBE-D3(BJ)": -76.1, "ωB97M-V in C-PCM": -91.5}, "energy_without_thermal_terms_by_ωB97M-V_kJ_per_mol": -173.0, "centre": "Zr6", "centre's_charge": 1.81, "centre's_neighbours": [{"atoms": "Zr6–O5", "group": "O(Si), which leaves", "length_ang": 1.968, "bond_order": 0.9, "charge": -0.9, "hydrogen_bonds_accepted": 0}, {"atoms": "Zr6–O7", "group": "OH₂", "length_ang": 2.265, "bond_order": 0.34, "charge": -0.72, "hydrogen_bonds_accepted": 0, "angle_from_the_leaving_atom": 95}, {"atoms": "Zr6–O8", "group": "OH₂", "length_ang": 2.204, "bond_order": 0.42, "charge": -0.7, "hydrogen_bonds_accepted": 0, "angle_from_the_leaving_atom": 89}, {"atoms": "Zr6–O9", "group": "OH", "length_ang": 1.944, "bond_order": 1.03, "charge": -0.77, "hydrogen_bonds_accepted": 0, "angle_from_the_leaving_atom": 104}, {"atoms": "Zr6–O12", "group": "OH₂", "length_ang": 2.168, "bond_order": 0.47, "charge": -0.71, "hydrogen_bonds_accepted": 0, "angle_from_the_leaving_atom": 89}, {"atoms": "Zr6–O13", "group": "OH₂", "length_ang": 2.262, "bond_order": 0.35, "charge": -0.69, "hydrogen_bonds_accepted": 0, "angle_from_the_leaving_atom": 171}]}, {"point": "saddle 1", "what": "Between the two ends of its descents, Zr6–F10 forms.", "unstable_mode_per_cm": "114i", "that_mode_mostly_changes": ["Zr6–F10"], "free_energy_at_25_C_kJ_per_mol": {"ωB97M-V": -51.2, "PBE0-D3(BJ)": -29.0, "r²SCAN-D4": -44.5, "LC-ωPBE-D3(BJ)": -40.0, "ωB97M-V in C-PCM": -61.6}, "energy_without_thermal_terms_by_ωB97M-V_kJ_per_mol": -156.3, "centre": "Zr6", "centre's_charge": 1.81, "centre's_neighbours": [{"atoms": "Zr6–O5", "group": "O(Si), which leaves", "length_ang": 1.984, "bond_order": 0.84, "charge": -0.92, "hydrogen_bonds_accepted": 0}, {"atoms": "Zr6–O7", "group": "OH₂", "length_ang": 2.257, "bond_order": 0.36, "charge": -0.7, "hydrogen_bonds_accepted": 0, "angle_from_the_leaving_atom": 85}, {"atoms": "Zr6–O8", "group": "OH₂", "length_ang": 2.24, "bond_order": 0.4, "charge": -0.68, "hydrogen_bonds_accepted": 0, "angle_from_the_leaving_atom": 91}, {"atoms": "Zr6–O9", "group": "OH", "length_ang": 1.94, "bond_order": 1.05, "charge": -0.76, "hydrogen_bonds_accepted": 0, "angle_from_the_leaving_atom": 106}, {"atoms": "Zr6–F10", "group": "F", "length_ang": 2.9, "bond_order": 0.09, "charge": -0.67, "hydrogen_bonds_accepted": 4, "angle_from_the_leaving_atom": 75}, {"atoms": "Zr6–O12", "group": "OH₂", "length_ang": 2.263, "bond_order": 0.35, "charge": -0.72, "hydrogen_bonds_accepted": 0, "angle_from_the_leaving_atom": 91}, {"atoms": "Zr6–O13", "group": "OH₂", "length_ang": 2.225, "bond_order": 0.39, "charge": -0.71, "hydrogen_bonds_accepted": 0, "angle_from_the_leaving_atom": 157}]}, {"point": "intermediate 1", "what": "an intermediate with the bond whole, and a new group other than water on the metal", "molecules": "SiZrH₁₀O₈F⁺ + 3 H₂O", "free_energy_at_25_C_kJ_per_mol": {"ωB97M-V": -124.3, "PBE0-D3(BJ)": -103.3, "r²SCAN-D4": -111.7, "LC-ωPBE-D3(BJ)": -115.0, "ωB97M-V in C-PCM": -150.8}, "energy_without_thermal_terms_by_ωB97M-V_kJ_per_mol": -214.3, "centre": "Zr6", "centre's_charge": 1.8, "centre's_neighbours": [{"atoms": "Zr6–O5", "group": "O(Si), which leaves", "length_ang": 1.993, "bond_order": 0.81, "charge": -0.93, "hydrogen_bonds_accepted": 0}, {"atoms": "Zr6–O7", "group": "OH₂", "length_ang": 2.276, "bond_order": 0.33, "charge": -0.72, "hydrogen_bonds_accepted": 0, "angle_from_the_leaving_atom": 90}, {"atoms": "Zr6–O8", "group": "OH₂", "length_ang": 2.232, "bond_order": 0.38, "charge": -0.72, "hydrogen_bonds_accepted": 0, "angle_from_the_leaving_atom": 90}, {"atoms": "Zr6–O9", "group": "OH", "length_ang": 1.958, "bond_order": 0.97, "charge": -0.8, "hydrogen_bonds_accepted": 0, "angle_from_the_leaving_atom": 103}, {"atoms": "Zr6–F10", "group": "F", "length_ang": 1.982, "bond_order": 0.7, "charge": -0.57, "hydrogen_bonds_accepted": 0, "angle_from_the_leaving_atom": 97}, {"atoms": "Zr6–O12", "group": "OH₂", "length_ang": 2.291, "bond_order": 0.33, "charge": -0.71, "hydrogen_bonds_accepted": 0, "angle_from_the_leaving_atom": 168}]}, {"point": "saddle 2", "what": "Between the two ends of its descents, H21 moves from O9 to O13, H29 moves from O14 to O5 and H30 moves from O13 to O14.", "unstable_mode_per_cm": "641i", "that_mode_mostly_changes": ["O14–H29", "O5–H29"], "free_energy_at_25_C_kJ_per_mol": {"ωB97M-V": -84.8, "PBE0-D3(BJ)": -70.8, "r²SCAN-D4": -83.0, "LC-ωPBE-D3(BJ)": -82.2, "ωB97M-V in C-PCM": -111.3}, "energy_without_thermal_terms_by_ωB97M-V_kJ_per_mol": -158.8, "centre": "Zr6", "centre's_charge": 1.78, "centre's_neighbours": [{"atoms": "Zr6–O5", "group": "OH(Si), which leaves", "length_ang": 2.216, "bond_order": 0.4, "charge": -0.93, "hydrogen_bonds_accepted": 0}, {"atoms": "Zr6–O7", "group": "OH₂", "length_ang": 2.293, "bond_order": 0.32, "charge": -0.71, "hydrogen_bonds_accepted": 0, "angle_from_the_leaving_atom": 80}, {"atoms": "Zr6–O8", "group": "OH₂", "length_ang": 2.286, "bond_order": 0.33, "charge": -0.71, "hydrogen_bonds_accepted": 0, "angle_from_the_leaving_atom": 83}, {"atoms": "Zr6–O9", "group": "OH", "length_ang": 2.017, "bond_order": 0.8, "charge": -0.82, "hydrogen_bonds_accepted": 1, "angle_from_the_leaving_atom": 93}, {"atoms": "Zr6–F10", "group": "F", "length_ang": 1.985, "bond_order": 0.69, "charge": -0.57, "hydrogen_bonds_accepted": 0, "angle_from_the_leaving_atom": 160}, {"atoms": "Zr6–O12", "group": "OH", "length_ang": 1.941, "bond_order": 1.02, "charge": -0.78, "hydrogen_bonds_accepted": 0, "angle_from_the_leaving_atom": 93}], "other_changing_bonds": [{"atoms": "O5–H29", "length_ang": 1.197, "bond_order": 0.42}, {"atoms": "O14–H29", "length_ang": 1.224, "bond_order": 0.4}]}, {"point": "intermediate 2", "what": "an intermediate with the bond whole, and a new group other than water on the metal", "molecules": "SiZrH₁₀O₈F⁺ + 3 H₂O", "free_energy_at_25_C_kJ_per_mol": {"ωB97M-V": -86.8, "PBE0-D3(BJ)": -68.9, "r²SCAN-D4": -78.3, "LC-ωPBE-D3(BJ)": -79.9, "ωB97M-V in C-PCM": -112.8}, "energy_without_thermal_terms_by_ωB97M-V_kJ_per_mol": -176.6, "centre": "Zr6", "centre's_charge": 1.79, "centre's_neighbours": [{"atoms": "Zr6–O5", "group": "OH(Si), which leaves", "length_ang": 2.306, "bond_order": 0.3, "charge": -0.86, "hydrogen_bonds_accepted": 0}, {"atoms": "Zr6–O7", "group": "OH₂", "length_ang": 2.242, "bond_order": 0.37, "charge": -0.71, "hydrogen_bonds_accepted": 0, "angle_from_the_leaving_atom": 81}, {"atoms": "Zr6–O8", "group": "OH₂", "length_ang": 2.273, "bond_order": 0.34, "charge": -0.71, "hydrogen_bonds_accepted": 0, "angle_from_the_leaving_atom": 83}, {"atoms": "Zr6–O9", "group": "OH", "length_ang": 1.927, "bond_order": 1.07, "charge": -0.76, "hydrogen_bonds_accepted": 0, "angle_from_the_leaving_atom": 171}, {"atoms": "Zr6–F10", "group": "F", "length_ang": 1.978, "bond_order": 0.7, "charge": -0.57, "hydrogen_bonds_accepted": 0, "angle_from_the_leaving_atom": 89}, {"atoms": "Zr6–O12", "group": "OH", "length_ang": 2.026, "bond_order": 0.77, "charge": -0.82, "hydrogen_bonds_accepted": 1, "angle_from_the_leaving_atom": 81}]}, {"point": "saddle 3", "what": "Between the two ends of its descents, Zr6–O5 breaks.", "unstable_mode_per_cm": "83i", "that_mode_mostly_changes": ["O5–Zr6"], "free_energy_at_25_C_kJ_per_mol": {"ωB97M-V": -68.1, "PBE0-D3(BJ)": -44.2, "r²SCAN-D4": -59.2, "LC-ωPBE-D3(BJ)": -56.4, "ωB97M-V in C-PCM": -86.3}, "energy_without_thermal_terms_by_ωB97M-V_kJ_per_mol": -166.3, "centre": "Zr6", "centre's_charge": 1.84, "centre's_neighbours": [{"atoms": "Zr6–O5", "group": "OH(Si), which leaves", "length_ang": 2.997, "bond_order": 0.08, "charge": -0.9, "hydrogen_bonds_accepted": 1}, {"atoms": "Zr6–O7", "group": "OH₂", "length_ang": 2.267, "bond_order": 0.37, "charge": -0.67, "hydrogen_bonds_accepted": 0, "angle_from_the_leaving_atom": 145}, {"atoms": "Zr6–O8", "group": "OH", "length_ang": 2.016, "bond_order": 0.8, "charge": -0.82, "hydrogen_bonds_accepted": 1, "angle_from_the_leaving_atom": 71}, {"atoms": "Zr6–O9", "group": "OH", "length_ang": 2.013, "bond_order": 0.81, "charge": -0.82, "hydrogen_bonds_accepted": 1, "angle_from_the_leaving_atom": 77}, {"atoms": "Zr6–F10", "group": "F", "length_ang": 1.981, "bond_order": 0.7, "charge": -0.56, "hydrogen_bonds_accepted": 0, "angle_from_the_leaving_atom": 140}, {"atoms": "Zr6–O12", "group": "OH₂", "length_ang": 2.26, "bond_order": 0.37, "charge": -0.71, "hydrogen_bonds_accepted": 0, "angle_from_the_leaving_atom": 78}, {"atoms": "Zr6–O13", "group": "OH₂", "length_ang": 2.283, "bond_order": 0.35, "charge": -0.71, "hydrogen_bonds_accepted": 0, "angle_from_the_leaving_atom": 60}], "other_imaginary_modes_counted_as_real_per_cm": ["23i"]}, {"point": "the products' complex", "molecules": "ZrH₈O₅F⁺ + SiH₄O₄ + 2 H₂O", "free_energy_at_25_C_kJ_per_mol": {"ωB97M-V": -88.8, "PBE0-D3(BJ)": -68.6, "r²SCAN-D4": -78.3, "LC-ωPBE-D3(BJ)": -79.8, "ωB97M-V in C-PCM": -111.5}, "energy_without_thermal_terms_by_ωB97M-V_kJ_per_mol": -175.6, "centre": "Zr6", "centre's_charge": 1.78, "centre's_neighbours": [{"atoms": "Zr6–O5", "group": "OH(Si), which leaves", "length_ang": 6.55, "bond_order": 0, "charge": -0.91, "hydrogen_bonds_accepted": 0}, {"atoms": "Zr6–O7", "group": "OH₂", "length_ang": 2.265, "bond_order": 0.35, "charge": -0.72, "hydrogen_bonds_accepted": 0}, {"atoms": "Zr6–O8", "group": "OH₂", "length_ang": 2.281, "bond_order": 0.34, "charge": -0.72, "hydrogen_bonds_accepted": 0}, {"atoms": "Zr6–O9", "group": "OH", "length_ang": 1.985, "bond_order": 0.91, "charge": -0.84, "hydrogen_bonds_accepted": 0}, {"atoms": "Zr6–F10", "group": "F", "length_ang": 1.986, "bond_order": 0.69, "charge": -0.58, "hydrogen_bonds_accepted": 0}, {"atoms": "Zr6–O12", "group": "OH", "length_ang": 1.961, "bond_order": 0.97, "charge": -0.81, "hydrogen_bonds_accepted": 0}, {"atoms": "Zr6–O13", "group": "OH₂", "length_ang": 2.269, "bond_order": 0.34, "charge": -0.71, "hydrogen_bonds_accepted": 0}], "imaginary_modes_counted_as_real_per_cm": ["15i"]}], "barrier": {"at_25_C_kJ_per_mol": {"ωB97M-V": 56.2, "PBE0-D3(BJ)": 59.1, "r²SCAN-D4": 52.5, "LC-ωPBE-D3(BJ)": 58.6, "ωB97M-V in C-PCM": 64.5}, "range_over_the_methods_kJ_per_mol": 12.0, "that_range_as_percent_of_ωB97M-V's_barrier": 21, "by_ωB97M-V_it_runs": "from intermediate 1 to saddle 3", "its_parts_by_ωB97M-V_kJ_per_mol": {"energy_in_a_vacuum": 53.7, "the_continuum": -5.7, "zero_point_energy": 2.9, "thermal_enthalpy": -4.0, "minus_T_times_entropy": 9.2}, "the_same_rise_by_the_structures'_B3LYP-D4_kJ_per_mol": 69.2}, "rates": [{"celsius": 25, "barrier_by_ωB97M-V_kJ_per_mol": 56.2, "log10_of_the_rate_per_second_with_1_mol_per_L_of_etchant_with_its_parts_together": {"ωB97M-V": 3.0, "PBE0-D3(BJ)": 2.4, "r²SCAN-D4": 3.6, "LC-ωPBE-D3(BJ)": 2.5, "ωB97M-V in C-PCM": 1.5}}, {"celsius": 80, "barrier_by_ωB97M-V_kJ_per_mol": 57.6, "log10_of_the_rate_per_second_with_1_mol_per_L_of_etchant_with_its_parts_together": {"ωB97M-V": 4.4, "PBE0-D3(BJ)": 3.9, "r²SCAN-D4": 4.9, "LC-ωPBE-D3(BJ)": 4.0, "ωB97M-V in C-PCM": 3.1}}], "net_reaction": {"about": "That bond's reaction with the neutral reagent, between separate molecules in the continuum with no explicit water, each at 1 mol/L but for water, which is pure. Against eight measured equilibria, ωB97M-V's net reactions are 28 kJ/mol (109%) too favourable for the four in which HF replaces a borate's OH, and 6 (47%) off on average for the rest. Against the NBS tables (Wagman et al., J. Phys. Chem. Ref. Data 11, Suppl. 2, 1982), ωB97M-V in SMD hydrates a lone HF 14 kJ/mol (43%) too weakly, and a water 4 kJ/mol (16%) too strongly, which by itself makes the side with HF too high.", "smiles": "F + O[Si](O)(O)[O][Zr]([OH])([OH])[OH] >> O[Si](O)(O)O + [OH][Zr]([OH])([OH])[F]", "free_energy_at_25_C_kJ_per_mol": {"ωB97M-V": -42.5, "PBE0-D3(BJ)": -40.9, "r²SCAN-D4": -46.2, "LC-ωPBE-D3(BJ)": -43.2, "CCSD(T)": -38.0, "ωB97M-V in C-PCM": -37.5}, "energy_without_thermal_terms_by_ωB97M-V_kJ_per_mol": -33.7}, "other_saddles_or_held_points": {"about": "These are the structures' own B3LYP-D4 energies, with no thermal terms, above the reactants' complex. None is on the paths above.", "list": [{"between": ["the products' complex", "intermediate 1"], "is_a_saddle": true, "energy_kJ_per_mol": 48.3, "changing_bonds_ang": ["O–Zr 3.05", "O–H 1.49", "O–H 1.04"]}]}, "starts_in_the_search": 10552, "series": ["M(OH)₃–OSi(OH)₃, in which what changes is the element M", "Zr(OH)₃–OSi(OH)₃ with each etchant"], "structures_ang": {"the separate cluster": ["O 0.551 -0.863 -2.465", "Si 1.093 -1.087 -0.927", "O 0.850 -2.677 -0.603", "O 2.706 -0.822 -0.790", "O 0.374 -0.093 0.111", "Zr -0.959 0.975 1.136", "O -1.797 2.242 -0.129", "O -0.093 1.883 2.666", "O -2.342 -0.222 1.905", "H 0.480 0.044 -2.799", "H -1.749 3.208 -0.177", "H 3.302 -1.321 -1.368", "H -0.033 -3.050 -0.747", "H 0.793 2.274 2.696", "H -3.176 -0.490 1.492"], "the reactants' complex": ["O -1.488 3.238 1.234", "Si -0.517 1.929 1.346", "O -1.507 0.786 2.008", "O 0.768 2.257 2.296", "O 0.002 1.408 -0.105", "Zr 0.578 0.057 -1.416", "O -0.003 -1.723 -0.141", "O -1.516 -0.164 -2.065", "O 1.154 1.098 -2.954", "F 2.429 0.258 2.069", "O 0.338 -1.233 2.420", "O 2.450 -0.131 -0.337", "O 1.138 -1.743 -2.665", "O -3.099 -0.330 -0.015", "H -1.157 4.030 0.784", "H -1.019 -0.014 2.314", "H 1.490 1.570 2.264", "H 0.116 -1.624 0.853", "H -2.198 -0.232 -1.312", "H 1.424 1.073 -3.881", "H 1.505 -1.715 -3.563", "H -0.890 -2.092 -0.281", "H 1.209 -0.746 2.417", "H 0.407 -1.941 3.078", "H 3.109 -0.802 -0.574", "H 2.484 0.026 0.700", "H 1.088 -2.672 -2.389", "H -1.758 -0.806 -2.752", "H -3.928 0.171 -0.077", "H -2.609 0.067 0.743"], "saddle 1": ["O 1.668 -0.102 -2.857", "Si 0.189 0.572 -2.562", "O 0.284 2.119 -2.050", "O -0.600 0.526 -3.997", "O -0.472 -0.347 -1.407", "Zr -0.787 -0.792 0.501", "O -2.389 0.794 0.387", "O 0.578 -2.563 0.373", "O -2.152 -2.170 0.515", "F -0.174 2.042 0.508", "O -0.287 2.056 3.140", "O 1.274 -0.043 1.062", "O -0.979 -0.410 2.685", "O 2.744 -1.425 -0.697", "H 2.239 0.285 -3.538", "H 0.151 2.224 -1.067", "H -1.411 1.048 -4.092", "H -3.040 0.835 1.107", "H 1.452 -2.391 -0.072", "H -2.269 -3.100 0.750", "H -0.741 0.529 2.991", "H -1.831 1.612 0.444", "H -0.993 2.625 3.482", "H -0.243 2.236 2.166", "H 2.009 -0.388 0.491", "H 1.199 0.926 0.915", "H -1.825 -0.644 3.101", "H 0.217 -3.391 0.018", "H 3.681 -1.666 -0.743", "H 2.508 -0.999 -1.556"], "intermediate 1": ["O 2.433 0.349 -2.279", "Si 1.374 -0.922 -2.326", "O 0.010 -0.538 -3.146", "O 2.127 -2.115 -3.158", "O 1.068 -1.286 -0.789", "Zr 0.217 -1.438 1.006", "O -1.692 -0.500 0.195", "O 0.635 0.724 1.373", "O -0.711 -3.159 0.904", "F 1.834 -1.995 2.007", "O 1.167 2.263 -0.732", "O -0.838 -1.135 3.018", "O -1.266 1.386 -1.624", "O -1.100 1.535 3.311", "H 2.776 0.690 -3.120", "H -0.562 0.145 -2.724", "H 1.621 -2.899 -3.417", "H -2.353 -1.115 -0.159", "H 0.853 1.337 0.616", "H -1.539 -3.643 1.009", "H -1.948 2.011 -1.912", "H -1.602 0.241 -0.470", "H 1.572 3.136 -0.617", "H 1.773 1.739 -1.305", "H -1.615 -1.686 3.203", "H -1.065 -0.206 3.277", "H -0.490 1.920 -1.332", "H 0.068 1.214 2.016", "H -1.937 1.956 3.058", "H -0.810 1.993 4.116"], "saddle 2": ["O 2.346 -0.219 -2.318", "Si 1.434 -0.930 -1.166", "O 2.434 -1.613 -0.084", "O 0.443 -2.000 -1.924", "O 0.393 0.122 -0.460", "Zr -1.655 0.198 0.383", "O -2.030 -1.197 -1.397", "O -1.052 -1.798 1.321", "O -2.183 1.786 -0.743", "F -3.494 -0.357 0.883", "O 1.393 -1.955 2.414", "O -1.074 1.113 1.993", "O -0.551 3.897 -0.493", "O 1.410 2.275 -0.028", "H 3.162 0.236 -2.061", "H 2.108 -1.772 0.836", "H 0.794 -2.788 -2.365", "H -1.226 -1.666 -1.738", "H -1.197 -2.620 0.828", "H -2.635 1.729 -1.597", "H -1.231 3.183 -0.645", "H -2.740 -1.856 -1.332", "H 1.614 -2.773 2.889", "H 1.602 -1.234 3.031", "H 1.646 2.346 0.912", "H -0.649 1.251 2.847", "H -0.472 4.370 -1.336", "H -0.176 -1.887 1.783", "H 0.892 1.184 -0.228", "H 0.693 2.978 -0.203"], "intermediate 2": ["O 1.802 -1.901 1.145", "Si 1.630 -0.383 1.694", "O 2.859 0.610 1.348", "O 1.455 -0.450 3.316", "O 0.280 0.308 0.971", "Zr -0.086 2.009 -0.544", "O 0.896 0.529 -1.913", "O -1.881 0.743 -1.127", "O -0.254 3.244 -2.014", "F -1.340 2.832 0.744", "O -1.862 -1.062 1.750", "O 1.679 2.650 0.217", "O -1.806 -1.907 -0.845", "O 0.830 -2.048 -1.367", "H 1.530 -2.065 0.205", "H 2.578 1.473 0.922", "H 0.977 -1.195 3.710", "H 0.902 -0.465 -1.772", "H -2.756 1.021 -0.812", "H -0.225 3.755 -2.830", "H -2.522 -2.467 -1.183", "H 0.854 0.688 -2.869", "H -1.694 -1.609 2.534", "H -2.645 -0.531 1.968", "H 1.118 -2.694 -2.030", "H 2.211 3.332 -0.220", "H -1.929 -1.845 0.131", "H -1.877 -0.255 -1.112", "H -0.577 -0.145 1.231", "H -0.146 -2.171 -1.247"], "saddle 3": ["O -1.809 -2.662 -0.944", "Si -2.247 -1.670 0.273", "O -1.690 -2.100 1.748", "O -3.871 -1.682 0.427", "O -1.592 -0.201 -0.105", "Zr 1.390 -0.380 -0.345", "O 3.246 -1.525 0.273", "O 0.820 -1.128 1.438", "O 0.735 -1.914 -1.473", "F 2.896 0.564 -1.218", "O 0.838 3.370 -1.349", "O 1.127 1.596 0.718", "O 0.179 0.780 -1.895", "O -1.299 1.585 1.924", "H -0.870 -2.519 -1.238", "H -0.740 -1.832 1.845", "H -4.421 -1.610 -0.367", "H 3.149 -2.396 0.692", "H -1.583 0.480 0.613", "H 0.780 -1.857 -2.440", "H 0.322 1.759 -1.856", "H 3.999 -1.584 -0.339", "H 0.180 4.082 -1.304", "H 1.608 3.756 -1.799", "H 0.296 1.650 1.256", "H 1.107 2.376 0.113", "H -0.752 0.622 -1.636", "H 1.389 -1.160 2.221", "H -1.806 2.412 1.959", "H -1.380 1.190 2.808"], "the products' complex": ["O -0.113 0.895 -1.857", "Si -1.278 1.806 -1.177", "O -2.561 0.927 -0.662", "O -0.533 2.429 0.146", "O -1.867 2.945 -2.182", "Zr 1.943 -1.016 1.382", "O 0.218 -1.888 0.201", "O 0.334 0.500 1.945", "O 3.423 0.121 2.057", "F 3.009 -2.431 0.484", "O -1.972 -0.849 1.390", "O 1.424 -1.964 3.017", "O 2.085 0.294 -0.466", "O -0.294 -1.668 -2.492", "H -0.289 -0.024 -2.198", "H -3.270 0.693 -1.280", "H -0.961 3.150 0.634", "H 0.126 -1.852 -0.781", "H 0.188 1.261 1.337", "H 3.966 0.811 1.652", "H 1.287 0.563 -0.995", "H -0.670 -1.650 0.574", "H -2.694 -1.287 1.865", "H -2.384 -0.263 0.717", "H -1.263 3.460 -2.739", "H 0.809 -2.057 3.755", "H 2.675 1.062 -0.429", "H -0.555 0.073 2.006", "H -1.137 -2.073 -2.752", "H 0.354 -1.968 -3.150"]}, "run_times": ["search by a learned potential (OrbMol-v2) plus a model of solvation (30 atoms): 893 s on 32 vCPUs (AMD EPYC).", "convergence of saddles, with the descents to their ends, by B3LYP-D4 in C-PCM water, in PySCF, 6 runs (30 atoms): 752 to 1,269 s each on 16 vCPUs (AMD EPYC, Intel Xeon).", "relaxation of the lowest candidates by B3LYP-D4 in C-PCM water, in PySCF, 4 runs (30 atoms): 522 to 700 s each on 16 vCPUs (AMD EPYC).", "search by a learned potential (OrbMol-v2) plus a model of solvation, 5 runs (15 to 30 atoms): 178 to 1,842 s each on 16 vCPUs (AMD EPYC, Intel Xeon).", "vibrations by B3LYP-D4 in C-PCM water, in PySCF, 8 runs (30 atoms): 810 to 1,332 s each on 32 vCPUs (AMD EPYC, Intel Xeon).", "def2-TZVPD single points in PySCF, in four functionals in SMD water, and in ωB97M-V also in C-PCM and a vacuum, 10 runs (30 atoms): 801 to 1,076 s each on 8 vCPUs (AMD EPYC, Intel Xeon).", "relaxation of the lowest candidates by B3LYP-D4 in C-PCM water, in PySCF (15 atoms): 377 s on 8 vCPUs (Intel Xeon).", "vibrations by B3LYP-D4 in C-PCM water, in PySCF (15 atoms): 196 s on 16 vCPUs (AMD EPYC).", "relaxation of the lowest candidates by B3LYP-D4 in C-PCM water, in PySCF, 8 runs (2 to 15 atoms): 12 to 165 s each on 4 vCPUs (AMD EPYC, Intel Xeon).", "vibrations by B3LYP-D4 in C-PCM water, in PySCF, 4 runs (2 to 15 atoms): 7 to 311 s each on 4 vCPUs (AMD EPYC).", "search by a learned potential (OrbMol-v2) plus a model of solvation, 3 runs (2 to 9 atoms): 11 to 240 s each on 4 vCPUs (AMD EPYC).", "def2-TZVPD single points in PySCF, in four functionals in SMD water, and in ωB97M-V also in C-PCM and a vacuum, 5 runs (2 to 15 atoms): 11 to 393 s each on 4 vCPUs (AMD EPYC, Intel Xeon)."]}